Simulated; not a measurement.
{"formula": "La2CoGa4Sn2", "space_group": "I4/mmm", "property": "Bader charges", "method": {"name": "r²SCAN, with Bader's analysis of the density", "program": "our DFT code", "known_error": "In our tests on over 100 crystals, our DFT code's and VASP's mean charges of an element differed by 0.01 e in the median, and by about 0.3 e at most, in perchlorates, where our DFT code's match a calculation with all the electrons."}, "notes": ["A Bader charge is not an oxidation state: in a salt it's usually smaller, and in an alloy it also counts how the atoms share the space.", "Our own script averages the atoms' charges, and gives any maximum of the density on a bond between two like atoms of a non-metal or metalloid to those atoms.", "Electrons between the atoms, as in an electride, count as an atom's unless the density has a maximum there.", "The values leave out spin–orbit coupling.", "The remaining notes are on the crystal's structure and ground state.", "r²SCAN puts the magnetic metals Cr, Fe and Co too low in energy beside many of their compounds, so one that has been made can seem unstable, most of all where that element is among its competing phases."], "caution": "The crystal's structure or ground state is in some doubt; see the notes after the results.", "structure": {"cell": {"a": 6.515, "c": 9.132}, "sites": [["La", "4d", 0, 0.5, 0.25], ["Co", "2a", 0, 0, 0], ["Ga", "8h", 0.2715, 0.2715, 0], ["Sn", "4e", 0, 0, 0.2839]], "relaxed_in": "r²SCAN", "starting_structure": "a calculated one from the Alexandria database"}, "values": {"mean_charges_e": {"La": 1.34, "Co": -0.23, "Ga": -0.36, "Sn": -0.49}, "mean_basin_volumes_Å3": {"La": 22.6, "Co": 15.2, "Ga": 20.6, "Sn": 25.6}}, "ground_state": {"method": "r²SCAN", "program": "our DFT code", "energy_above_hull_meV_per_atom": 113, "magnetic_order": "antiferromagnetic"}, "notes_on_the_results": {"notes": ["The remaining notes are on the crystal's structure and ground state.", "Only some starts reach its moments, and DFT often gives such a metal moments that the real one lacks, so this one's may not be real."]}, "run_times": {"this_property": ["Our DFT code, r²SCAN single point with Bader charges (18 atoms, 256 k-points, spin-polarised): 63 s on 16 vCPUs (AMD EPYC)."]}}